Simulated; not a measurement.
{"material": "amorphous Ga₆Se₉₄", "family": "selector and phase-change alloys", "design": {"base": "Se", "second": "Ga", "second_percent": 6, "third": null, "third_percent": 0, "fourth": null, "fourth_percent": 0}, "nominal_atomic_percent": {"Ga": 6.0, "Se": 94.0}, "method": "A learned potential (a NEP) cooled 6 melts of about 100 atoms (starting temperature 1200 K) at 0.7 K/ps, under 0.3 GPa, and another, PET-MAD, annealed them. r²SCAN+rVV10 then relaxed each glass's atoms and volume at 0 K. The melts were cooled under a load, which was chosen to bring six trial glasses near their measured densities. So fast a quench leaves more disorder than a real glass has, and the composition may really crystallise or unmix. VASP then calculated the cells in r²SCAN+rVV10 at one k-point, without spin. A cell counts as relaxed if no force is over 0.15 eV/Å. A learned potential proposes how the ions follow a strain or a field, and directions in which it slides are pinned. That can leave one cell's modulus a fifth too high. The moduli are Voigt's averages, an upper bound. Neighbours are counted within 0.4 Å of the sum of their covalent radii but not across four-membered rings, and their means are over the atoms. The mean bond length averages each kind of bond's median. The formation energy is from the elements' crystals and molecules, whose runs had their own cutoff and k-meshes, with no correction. The electrons' responses are plain r²SCAN's. The spectrum is of independent electrons on a finer mesh, with the empty bands raised by HSE06's shift. Tauc's line is fitted where α is 100,000 to 400,000 per cm. The index is at 1550 nm, from that spectrum alone. The index leaves out the defects' absorption, below the Tauc gap or under 0.25 eV in r²SCAN. A nearly gapless cell's index can be a fifth from the others'.", "check_against_measurements": {"summary": "Against measurements on chalcogenide films and glasses, this method's mean error, and its root-mean-square error in a change, were: density 3% low and 4% (32 cases, and 1 with no value); Young's modulus 14% low and 20% (32 cases); index 7% high and 11% (18 cases); dielectric constant κ 4% high and 24% (8 cases, and 2 with no value); Tauc gap 22% low and 29% (27 cases). Over amorphous materials of all sorts, they were 1% high and 2% for 50 bond lengths, and 1% high and 13% for 53 coordination numbers. Between like materials the Tauc gap did no better than predicting no change. There were too few cases to judge dielectric constant κ. No formation energy or thermal conductivity was compared.", "properties": {"density": {"bar": "met", "least_change_taken_as_resolved": "10%"}, "Young's modulus": {"bar": "missed, with an error in a change of 20%, against a bar of 13% and 44% for predicting no change", "least_change_taken_as_resolved": "22%"}, "refractive index": {"bar": "missed, with an error in a change of 11%, against a bar of 3.5% and 22% for predicting no change", "least_change_taken_as_resolved": "13%"}, "mean bond length": {"bar": "missed, with an error in a change of 2.7% among films, against a bar of 2% and 22% for predicting no change", "least_change_taken_as_resolved": "4%"}, "mean coordination number": {"bar": "missed, with an error in a change of 13% (15% among films), against a bar of 10% and 69% for predicting no change", "least_change_taken_as_resolved": "17%"}}, "failed": {"Tauc gap, between like materials": "an error in a change of 29%, against a bar of 9% and 24% for predicting no change"}}, "remarks": ["Tauc's line is fitted to the cells' mean r²SCAN spectrum of independent electrons, raised by that much, where α is 100,000 to 400,000 cm⁻¹."], "density_g_per_cm3": {"mean": 4.227, "standard_error": 0.025, "cells": 6}, "youngs_modulus_gpa": {"mean": 12.909, "standard_error": 0.368, "cells": 6}, "refractive_index": {"mean": 2.638, "standard_error": 0.024, "cells": 4}, "tauc_gap_ev": {"mean": 1.422, "standard_error": 0.034, "cells": 4}, "mean_coordination": {"mean": 2.183, "standard_error": 0.006, "cells": 6}, "mean_bond_length_angstrom": {"mean": 2.372, "standard_error": 0.001, "cells": 6}, "formation_energy_ev_per_atom": {"mean": -0.003, "standard_error": 0.003, "cells": 6}, "reuss_lower_bound_on_youngs_modulus_gpa": 11.518, "neighbours": {"Ga": {"Se": {"number": 4.0, "median_distance_angstrom": 2.429}}, "Se": {"Ga": {"number": 0.255, "median_distance_angstrom": 2.429}, "Se": {"number": 1.812, "median_distance_angstrom": 2.356}}}, "spectrum": {"note": "Near and below the gap it includes the defect states that so fast a quench leaves.", "photon_energy_ev": [0.4, 0.9, 1.4, 1.9, 2.4, 2.9, 3.4, 3.9, 4.4], "epsilon_2": [0.0, 2.812, 0.835, 1.221, 4.074, 6.114, 7.282, 7.616, 7.462]}, "notes_on_the_results": {"remarks": ["Cell 2 gave no response to a field. Its gap in r²SCAN is under 0.25 eV, which is too narrow for a finite field.", "Cell 3 gave no response to a field. Its gap in r²SCAN is under 0.25 eV, which is too narrow for a finite field.", "Cell 4 gave no response to a field. Its gap in r²SCAN is under 0.25 eV, which is too narrow for a finite field.", "HSE06's highest filled and lowest empty levels at Γ, which may be a defect's, lie 0.54, 0.26, 0.19, 0.23 eV apart in the cells. It puts the six levels on each side of the gap 0.50 eV further apart, on average, than r²SCAN does.", "The cells' own indices are 2.660, 2.694, 2.598, 2.599, and those cells' mean density is 4.215 g/cm³."]}, "run_times": ["melt and quench on a learned NEP in LAMMPS, and an anneal on PET-MAD-S 1.6, 6 runs (100 atoms): 1,011 to 1,197 s each on 4 vCPUs (AMD EPYC).", "r²SCAN+rVV10 relaxation in VASP, 6 runs (100 atoms): 863 to 2,069 s each on 16 vCPUs (AMD EPYC, Intel Xeon).", "r²SCAN response to a field in VASP (100 atoms): 3,901 s on 16 vCPUs (AMD EPYC).", "r²SCAN+rVV10 force constants in VASP (100 atoms): 743 s on 16 vCPUs (AMD EPYC).", "r²SCAN+rVV10 elastic constants in VASP, 6 runs (100 atoms): 578 to 1,850 s each on 16 vCPUs (AMD EPYC).", "HSE06 levels in VASP, 4 runs (100 atoms): 226 to 274 s each on 16 vCPUs (AMD EPYC).", "r²SCAN optical spectrum in VASP, 4 runs (100 atoms): 288 to 1,794 s each on 16 vCPUs (AMD EPYC).", "r²SCAN response to a field in VASP, with no result, 3 runs: 53 to 182 s each on 16 vCPUs (AMD EPYC)."]}